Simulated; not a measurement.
{"formula": "BaYbZn2Sn2", "space_group": "P-3m1", "property": "Bader charges", "method": {"name": "r²SCAN, with Bader's analysis of the density", "program": "our DFT code", "known_error": "In our tests on over 100 crystals, our DFT code's and VASP's mean charges of an element differed by 0.01 e in the median, and by about 0.3 e at most, in perchlorates, where our DFT code's match a calculation with all the electrons."}, "notes": ["A Bader charge is not an oxidation state: in a salt it's usually smaller, and in an alloy it also counts how the atoms share the space.", "Our own script averages the atoms' charges, and gives any maximum of the density on a bond between two like atoms of a non-metal or metalloid to those atoms.", "Electrons between the atoms, as in an electride, count as an atom's unless the density has a maximum there.", "The values leave out spin–orbit coupling.", "The remaining notes are on the crystal's structure and ground state.", "r²SCAN binds trivalent Yb too weakly, by about 0.6 eV for each Yb atom beyond its usual error, and divalent YbCl₂ by 0.4, in our tests against measurement. It also puts Yb's filled 4f levels too high, which narrows the gap of a compound of divalent Yb or closes it."], "caution": "The crystal's structure or ground state is in some doubt; see the notes after the results.", "structure": {"cell": {"a": 4.662, "c": 8.603}, "sites": [["Ba", "1a", 0, 0, 0], ["Yb", "1b", 0, 0, 0.5], ["Zn", "2d", "1/3", "2/3", 0.3296], ["Sn", "2d", "1/3", "2/3", 0.7203]], "relaxed_in": "r²SCAN", "starting_structure": "a calculated one from the Open Quantum Materials Database"}, "values": {"mean_charges_e": {"Ba": 1.24, "Yb": 1.33, "Zn": -0.26, "Sn": -1.03}, "mean_basin_volumes_Å3": {"Ba": 30.6, "Yb": 17.1, "Zn": 20.9, "Sn": 36.2}}, "ground_state": {"method": "r²SCAN", "program": "our DFT code", "energy_above_hull_meV_per_atom": 2, "magnetic_order": "none"}, "notes_on_the_results": {"notes": ["The remaining notes are on the crystal's structure and ground state.", "Spin–orbit coupling takes the ground state's density of states at the Fermi level from 0.32 to 0.99 per eV per atom. So large a change may come from a sharp peak, and is then unreliable."]}, "run_times": {"this_property": ["Our DFT code, r²SCAN single point with Bader charges (6 atoms, 648 k-points): 13 s on 4 vCPUs (AMD EPYC)."]}}